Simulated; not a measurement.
{"film": "amorphous In–Ga–Zn oxide (In:Ga:Zn = 1:2:1)", "defect": "an oxygen vacancy", "method": "Plane-wave PAW DFT in VASP 6.6.1, with the potentials In_d, Ga_d_GW, Zn, O and H, at 450 eV, in a periodic amorphous cell of about 72 metal atoms, made self-consistent at the one k-point (¼, ¼, ¼). Each run begins with a rough one in PBEsol, which in a charged cell gives a BRMIX warning, as it starts from neutral atoms. Every run is a single point at a structure that r²SCAN relaxed in our DFT code, in a cell that a learned potential had quenched. A defect's structure is a minimum from a search about one site. It needn't be the lowest there, nor its charge the stable one. The cell has one defect for about 100 O, and a uniform background cancels any charge. Its O are matched to the perfect film's by the least movement, which also names any vacant site, and a distance from the defect is from the nearest of that site and its H. r²SCAN and LAK are meta-GGAs, and HSE06 is a screened hybrid. A shift is a core electron's binding energy, as XPS sees it, less its element's mean in the perfect cell. An initial-state shift has no hole, and is that of the depth of r²SCAN's 1s level, for the metals too. A shift with the hole comes from the cost in total energy of taking an electron from one atom's O 1s, In 3d, Ga 2p or Zn 2p shell and out of the cell, while the valence electrons relax, without spin, and the atoms and the other core electrons are held. That cost less the 1s level's depth is set against its mean over eight O, or two atoms of that metal, drawn at random from the perfect cell, and the difference is added to the initial-state shift. A defect's cell is aligned with the perfect one on the levels of the half of the atoms that lie furthest from the defect. The atoms described are any hydroxyl's O, the nearest metal to any H on metal and, where electrons are trapped, the nearby metal or pair of metals whose spheres gain most s electrons in r²SCAN. Beside an H, those must also match the metals that hold the electrons in our DFT code. If that leaves no O or no metal, the most changed one is added, which is that within 4 Å whose 1s level the defect moves most, up or down. In, Ga and Zn count as bonded to O within 2.65, 2.35 and 2.5 Å, and to H within 2.45, 2.2 and 2.25, and H to O within 1.3.", "film's_making": "The film is modelled by 8 cubic, periodic and stoichiometric cells of 171 atoms, with no surface and no hydrogen of their own. A learned potential cooled each from a melt, at 10 K/ps from 1,900 to 700 K, at no pressure. r²SCAN relaxed the cells to zero pressure, though a cube keeps a shear stress of about 1 GPa, and aged them: it put a vacancy (neutral, and +2) or a proton at each O, or a hydride beside each metal atom, relaxed, undid that and relaxed again, and kept any form that was over 0.04 eV lower with no O–O or metal–metal bond. A wider search can still find lower ones. A sputtered or ALD film isn't made so, and its structure may differ.", "known_errors": "An initial-state shift can have the wrong sign beside a defect: in our first 450 or so defects, r²SCAN's hole added 0.4 to 1.0 eV at a hydroxyl, and took 0.3 to 1.0 eV from a metal with trapped electrons, 0.2 ± 0.1 from a hydride's metal and 0.1 ± 0.2 from an O beside a vacancy. Beside a charged defect that was alone, with no free carriers, the shifts would be roughly 0.2 eV higher for each positive charge and lower for each negative one, which can be 100% of them, and that isn't added. The few drawn atoms leave the zero of the shifts with a hole unsure by about 0.04 eV, or 8% of a shift of 0.5 eV. In five defects' cells, a cutoff of 600 eV or four k-points moved r²SCAN's shifts by at most 0.01 eV, or 2% of their mean size. Between gases, such shifts were within about 5% of those of PySCF with all electrons, though each metal had only two or three gases. No larger cell was tried, and no second code has repeated a film.", "lab_check": "Against hydroxyls' measured O 1s shifts in eight crystalline hydroxides and oxyhydroxides, r²SCAN's were 14% (0.16 eV) off on average, mostly too small, which passes our bar of 25%. LAK's and HSE06's were 12% off. In amorphous InGaZnO₄, ZnGa₂O₄ and ZnAl₂O₄, seven separations of O 1s from a metal's line, less the same in that metal's own oxide, were 92% (0.23 eV) off in r²SCAN, which misses that bar, though the sources themselves scatter by 0.1 to 0.3 eV. The shifts of metal–metal bonds in GaSe and InSe had the right sign and were 33% too small, but are too few for a test. No shift at a vacancy or a hydride was checked.", "series": "XPS shifts: oxygen vacancies in amorphous In–Ga–Zn oxide (In:Ga:Zn = 1:2:1)", "cell": {"name": "cell 7, site 73", "atoms_with_no_defect": "In18 Ga36 Zn18 O99", "side_Å": 12.81, "film's_density_g/cm³": 5.66}, "charge": "+2", "metals_about_the_vacant_site_in_the_perfect_film": "InGa3", "atoms_within_4_Å_of_the_defect_or_described_below,_by_their_numbers_in_this_cell,_xyz_in_Å": "the vacant site: 0.00 0.00 0.00; In 8: 1.01 -1.30 1.14; O 153: 2.06 0.11 -0.11; O 81: -0.70 -0.39 2.00; Ga 23: 1.35 1.76 0.44; Ga 52: -2.12 -0.50 0.82; O 154: -2.26 0.84 -0.43; O 106: 0.01 2.51 -0.62; Ga 32: -1.06 1.53 -1.82; O 122: -2.03 -1.97 -0.36; O 113: -0.05 0.41 -2.87; O 141: 1.31 1.27 2.29; O 136: 0.57 -3.26 0.45; Ga 22: -0.73 -3.21 -0.83; O 137: -0.13 -2.54 -2.43; Ga 34: -0.06 0.90 3.52; Ga 50: -0.75 -1.16 -3.42; O 127: 2.90 -1.33 1.96; Ga 35: 3.85 -0.26 0.56", "about_this_form": ["The film doesn't go back once this defect is undone, so its changes include a lasting rearrangement."], "atoms": [{"line": "O 1s of atom 81", "is": "the most changed O within 4 Å", "neighbours_(and_how_many_O_each_metal_has)": "Ga at 1.85 Å (4 O), Ga at 2.08 Å (5 O), In at 2.12 Å (5 O)", "from_the_defect_Å": 2.16, "in_the_perfect_film": "Ga at 1.83 Å (5 O), Ga at 1.92 Å (5 O), In at 2.27 Å (6 O), In at 2.50 Å (6 O)", "moved_from_there_Å": 0.9, "initial-state_shift_in_r²SCAN_eV": 0.63, "of_which_the_change_from_the_perfect_film_eV": 0.57, "shift_with_the_hole_eV": {"r²SCAN": 0.45, "LAK": 0.48, "HSE06": 0.48}}, {"line": "Ga 2p of atom 34", "is": "the most changed metal within 4 Å", "neighbours": "O at 1.88, 1.88, 1.95, 2.02 and 2.08 Å; nearest metal Ga at 2.78 Å", "from_the_defect_Å": 3.63, "in_the_perfect_film": "O at 1.88, 1.89, 1.92, 2.01 and 2.04 Å; nearest metal Ga at 2.80 Å", "moved_from_there_Å": 0.1, "initial-state_shift_in_r²SCAN_eV": 0.53, "of_which_the_change_from_the_perfect_film_eV": 0.3, "shift_with_the_hole_eV": {"r²SCAN": 0.53, "LAK": 0.55, "HSE06": 0.56}}], "other_atoms_within_4_Å": {"columns": "the atom (and its neighbours), its distance from the defect in Å, its initial-state shift in r²SCAN, and the change in that from the perfect film, in eV", "rows": ["In 8 (5 O) 2.00 0.62 0.16", "O 153 (InGa2) 2.07 0.30 0.55", "Ga 23 (4 O, was 5 O) 2.26 0.21 0.04", "Ga 52 (4 O, was 5 O) 2.32 0.29 0.08", "O 154 (Ga3) 2.45 0.23 0.33", "O 106 (InGa2, was InGa3) 2.59 0.49 0.09", "Ga 32 (5 O) 2.60 0.39 0.12", "O 122 (Ga2Zn) 2.85 0.45 -0.01", "O 113 (InGa2) 2.90 0.11 0.00", "O 141 (Ga3) 2.92 0.50 0.18", "O 136 (InGa2) 3.34 0.52 0.11", "Ga 22 (4 O) 3.40 0.06 -0.16", "O 137 (Ga2Zn) 3.52 -0.10 -0.54", "Ga 50 (4 O) 3.69 -0.05 -0.10", "O 127 (In2Ga2) 3.75 -0.17 0.25", "Ga 35 (5 O) 3.90 0.19 0.27"]}, "initial-state_shifts_in_r²SCAN_of_the_cell's_98_O": {"mean_change_from_the_perfect_film_of_the_10_within_4_Å_eV": 0.15, "greatest_eV": {"here": 1.02, "at_the_same_sites_in_the_perfect_film": 0.83}, "number_over_+0.8_eV": {"here": 1, "at_the_same_sites_in_the_perfect_film": 3}}, "rough_addition_to_the_shifts_beside_the_defect_if_it_were_alone,_with_no_background_or_free_carriers,_as_a_point_charge_in_the_film's_calculated_static_permittivity_eV": 0.43, "mean_seconds_for_one_hole_on_16_vCPUs,_with_the_last_two_starting_from_r²SCAN's_orbitals": {"the start in PBEsol": 330, "r²SCAN": 548, "LAK": 596, "HSE06": 3164}, "run_times": ["r²SCAN ground state, with core levels and field gradients, in VASP, 2 runs (170 to 171 atoms): 662 to 937 s each on 16 vCPUs (AMD EPYC, Intel Xeon).", "single points with a core hole in r²SCAN, then LAK, then HSE06, in VASP, 2 runs (170 atoms): 4,407 to 4,873 s each on 16 vCPUs (AMD EPYC, Intel Xeon).", "LAK ground state, with core levels and field gradients, in VASP (170 atoms): 802 s on 16 vCPUs (AMD EPYC).", "HSE06 ground state, with core levels and field gradients, in VASP (170 atoms): 3,631 s on 16 vCPUs (AMD EPYC)."]}